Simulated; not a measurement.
{"formula": "RbAgC2", "space_group": "P4/mmm", "property": "refractive index and optical absorption", "method": {"name": "r²SCAN by independent particles, moved to HSE06's gap, without excitons, local fields, phonons or spin–orbit coupling", "program": "dft", "known_error": "In our tests on 54 crystals with direct gaps over 1.2 eV, it missed the refractive index measured below the gap by 3% on average, while Abbe numbers were about a quarter too high, and absorption near the edge was often only half the measured."}, "notes": ["Local fields, which are strong in a molecule or a molecular ion, would lower the index most along its bonds, and can halve the birefringence.", "The onsets share the error of HSE06's gap. In our tests on 80 compounds of Cu or Ag, HSE06 missed the measured gap by 0.35 eV on average, and was usually too narrow.", "The remaining notes are on the crystal's structure and ground state.", "In an intermetallic compound, boride, carbide or silicide of a transition metal, the gap in r²SCAN can be too wide as well as too narrow."], "caution": "Some of these results are doubtful; see the notes after them.", "values": {"refractive_index_at_long_wavelengths": 1.81, "electronic_permittivity": 3.28, "refractive_index_at_589_nm": 1.88, "refractive_index_at_589_nm_by_polarisation": {"across c": 1.71, "along c": 2.19}, "birefringence_at_long_wavelengths": 0.401, "birefringence_at_589_nm": 0.478, "abbe_number": 14, "onset_of_direct_absorption_at_1_per_μm_eV": 3.76, "onset_above_band_gap_eV": 0.15, "onset_of_direct_absorption_at_10_per_μm_eV": 3.91, "direct_absorption_at_589_nm_per_μm": 0, "efficiency_of_an_ideal_solar_cell_0.5_μm_thick_by_direct_absorption_percent": 0.3}, "structure": {"cell": {"a": 4.497, "c": 5.293}, "sites": [["Rb", "1a", 0, 0, 0], ["Ag", "1d", 0.5, 0.5, 0.5], ["C", "2h", 0.5, 0.5, 0.1171]], "relaxed_in": "r²SCAN", "starting_structure": "a calculated one from the Materials Cloud three-dimensional crystals database, as copied in the data set Massive Atomic Diversity"}, "ground_state": {"method": "r²SCAN", "program": "dft", "energy_above_hull_meV_per_atom": 359, "magnetic_order": "none"}, "notes_on_the_results": {"notes": ["Every transition is moved up by 0.81 eV, which makes the least direct gap 3.76 eV, as in HSE06. The band gap in HSE06 is 3.61 eV, and without phonons nothing is absorbed between the two.", "The transition across r²SCAN's least direct gap, at A, is allowed: its Kane energy 2|p|²/m is 2.24 eV, as a mean over polarisations (0.00 across c and 6.7 along c). Several states lie at each end, and the Kane energy is summed over those at one end.", "Some polarisation reaches 1 per μm at 3.76 eV, and at 4.44 eV all of them do, a spread of 0.68 eV. By axis, it is first reached at 4.44 eV across c and 3.76 eV along c.", "Up to 11 eV, the mean ε₂, smoothed by 0.1 eV, has peaks of 4.2 at 5.2 eV and 2.5 at 8.1 eV.", "Spin–orbit coupling, which is left out, narrows the band gap by 0.09 eV, and may move the onsets by as much."]}, "run_times": {"this_property": ["HSE06 single point with band energies (4 atoms, 5×5×5 k-mesh, bands at 7 k-points): 9 s on 16 vCPUs (AMD EPYC).", "r²SCAN single point with independent-particle optics (4 atoms, 150 k-points, 75-point k-mesh for the optics, 38 bands, k·p interpolation between the k-points): 16 s on 4 vCPUs (AMD EPYC).", "r²SCAN single point with independent-particle optics (4 atoms, 150 k-points, 1 k-point for the optics, 10 empty bands): 5 s on 4 vCPUs (AMD EPYC).", "Together these used 3.8 vCPU-minutes."]}}